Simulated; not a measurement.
{"formula": "BaGeO3", "space_group": "P2_12_12_1", "property": "effective masses", "method": {"name": "r²SCAN without spin–orbit coupling or phonons, as the bare bands' conductivity masses, averaged over each edge's carriers at 300 K", "program": "The DFT code and BoltzTraP2 26.3.1"}, "notes": ["A carrier's mass is the harmonic mean over directions.", "The distance to the next band is the least at one k-point, among the states within 0.1 eV of the edge.", "Coordinates of k are in the reciprocal axes of the conventional cell.", "The remaining notes are on the crystal's structure and ground state.", "A real form can lie above another if it is made at high pressure or temperature. DFT can also misrank two forms, as r²SCAN puts rutile above anatase, and hcp Co above bcc.", "The gap in r²SCAN is typically 20 to 30% too narrow, by our tests."], "caution": "Some of these results are doubtful; see the notes after them.", "values": {"electron_mass_mₑ": 0.44, "electron_masses_by_direction_mₑ": {"along c": 0.42, "along a": 0.43, "along b": 0.46}, "electron_density_of_states_mass_mₑ": 0.43, "effective_density_of_conduction_states_at_300_K_per_cm3": 7.1e+18, "conduction_bottom_at": "Γ", "distance_to_the_next_conduction_band_eV": 0.91, "hole_mass_mₑ": 6.1, "hole_masses_by_direction_mₑ": {"along a": 4.8, "along b": 5.4, "along c": 10}, "hole_density_of_states_mass_mₑ": 11, "effective_density_of_valence_states_at_300_K_per_cm3": 9.1e+20, "valence_top_at": "zone-boundary point k = (0.5, 0, 0.5)", "distance_to_the_next_valence_band_eV": 0.0}, "structure": {"cell": {"a": 4.625, "b": 5.733, "c": 12.88}, "sites": [["Ba", "4a", 0.2239, 0.1832, 0.3606], ["Ge", "4a", 0.1745, 0.8072, 0.5761], ["O", "4a", 0.2096, 0.2864, 0.9491], ["O", "4a", 0.2371, 0.1025, 0.5884], ["O", "4a", 0.2446, 0.6154, 0.6757]], "relaxed_in": "r²SCAN", "starting_structure": "a calculated one from the Materials Project"}, "ground_state": {"method": "r²SCAN", "program": "dft", "energy_above_hull_meV_per_atom": 15, "magnetic_order": "none"}, "notes_on_the_results": {"notes": ["Two bands meet at the valence top.", "The remaining notes are on the crystal's structure and ground state.", "The crystal lies 15 meV per atom above another structure of this formula, one from OQMD in space group C2/c."], "on_the_method": {"known_error": "We have no test on bands as narrow as its holes', whose masses depend strongly on the functional, and whose real carriers often hop as small polarons, while in our tests the electrons' masses of 12 semiconductors were 8% off HSE06's."}}, "run_times": {"this_property": ["r²SCAN single point with band energies, 5 runs (20 atoms, 24 k-points): from 18 s (bands at 42 k-points) to 2.0 min (bands at 320 k-points) on 16 vCPUs, summing to 6.8 min.", "r²SCAN single point with band energies, 2 runs (20 atoms, 24 k-points): 15 s (bands at 9 k-points) and 30 s (bands at 1 k-point) on 4 vCPUs.", "BoltzTraP2, band interpolation and Boltzmann transport (20 atoms, 12 bands, 489 irreducible k-points): 22 s on 4 vCPUs (AMD EPYC).", "Together these used 1.9 vCPU-hours."]}}